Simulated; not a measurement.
{"formula": "Ba2Cu(AsO4)2", "space_group": "C2/m", "property": "electric field gradients and quadrupole couplings", "method": {"name": "r²SCAN+U (U = 3 eV on Cu)", "program": "dft", "known_error": "In our tests on 74 crystals, none a known magnet or with a U, 83 quadrupole couplings lay typically 10% from the measured ones, but small ones can be far off, and in four salts with nearly degenerate d orbitals Fe's Mössbauer splittings were mostly 1.6 to 3 times too large."}, "notes": ["The gradients are for atoms at rest. Vzz is the tensor's principal value of largest size. A coupling is the size of eQVzz/h, for the isotope's tabulated quadrupole moment Q (Stone, IAEA, INDC(NDS)-0833, 2021). A site's number counts its element's sites in the structure's order.", "The gradients are those of the magnetic state, whose order, uneven filling of the orbitals or slight distortion can give a site a gradient or an asymmetry that the structure's symmetry forbids. Where it makes a site's atoms differ, the largest is given. An NQR line leaves out the hyperfine field of that order, which would split it.", "The remaining notes are on the crystal's structure and ground state.", "In our tests on ten oxides and oxychlorides of divalent Cu, the gap in r²SCAN with a U missed measured ones by 0.4 eV on average, and was from 1.0 too narrow to 0.4 too wide.", "r²SCAN+U can choose the wrong magnetic order, or give one to a crystal that really has none."], "caution": "Some of these results are doubtful; see the notes after them.", "structure": {"cell": {"a": 12.419, "b": 5.327, "c": 7.09, "beta": 106.95}, "sites": [["Ba", "4i", 0.3266, 0, 0.283], ["Cu", "2a", 0, 0, 0], ["As", "4i", 0.3665, 0, 0.7977], ["O", "4i", 0.2336, 0, 0.6466], ["O", "4i", 0.4567, 0, 0.6644], ["O", "8j", 0.1216, 0.2447, 0.0509]], "relaxed_in": "r²SCAN+U (U = 3 eV on Cu)", "starting_structure": "a calculated one, made by putting other elements into a structure from the Materials Project or the Crystallography Open Database and relaxing it with the learned potential PET-OMat"}, "values": {"sites": {"Ba": {"Vzz_1e21_V_per_m2": -7.01, "asymmetry": 0.08, "isotope": "137Ba", "quadrupole_coupling_size_MHz": 40.0, "highest_NQR_line_MHz": 20.0}, "Cu": {"Vzz_1e21_V_per_m2": -8.67, "asymmetry": 0.11, "Vzz_axis": "along c", "isotope": "63Cu", "quadrupole_coupling_size_MHz": 46.1, "highest_NQR_line_MHz": 23.1}, "As": {"Vzz_1e21_V_per_m2": 4.69, "asymmetry": 0.84, "isotope": "75As", "quadrupole_coupling_size_MHz": 35.3, "highest_NQR_line_MHz": 19.6}, "O1": {"Vzz_1e21_V_per_m2": 12.1, "asymmetry": 0.04, "isotope": "17O", "quadrupole_coupling_size_MHz": 7.51, "highest_NQR_line_MHz": 2.25}, "O2": {"Vzz_1e21_V_per_m2": 12.6, "asymmetry": 0.09, "isotope": "17O", "quadrupole_coupling_size_MHz": 7.78, "highest_NQR_line_MHz": 2.33}, "O3": {"Vzz_1e21_V_per_m2": 11.6, "asymmetry": 0.53, "isotope": "17O", "quadrupole_coupling_size_MHz": 7.21, "highest_NQR_line_MHz": 2.06}}}, "ground_state": {"method": "r²SCAN+U", "program": "dft", "energy_above_hull_meV_per_atom": 3, "magnetic_order": "antiferromagnetic"}, "notes_on_the_results": {"notes": ["By Löwdin's projections, Cu's d orbitals hold 9.26 electrons, and dxy + dx²−y² − (dxz + dyz)/2 − dz² is −0.64, with z along the axis of Vzz. These counts move charge from anions to cations, so they compare only between sites with like neighbours, and to about 0.03 electron. A positive imbalance makes Vzz more positive, but uneven p orbitals, which aren't counted, often outweigh it.", "Where the asymmetry is near 1, Vzz's sign and axis say little.", "The remaining notes are on the crystal's structure and ground state.", "The electrons with a U may settle in several states, and this is the lowest that a search found in this cell."]}, "run_times": {"this_property": ["r²SCAN+U single point with electric field gradients (26 atoms, 96 k-points, spin-polarised): 40 s on 16 vCPUs (AMD EPYC).", "r²SCAN+U single point (26 atoms, 96 k-points, spin-polarised): 44 s on 16 vCPUs (AMD EPYC).", "Together these used 22 vCPU-minutes."]}}